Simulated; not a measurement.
{"formula": "Sr6Ga2Bi", "space_group": "Immm", "property": "plasma frequency and Fermi velocity", "method": {"name": "r²SCAN", "program": "The DFT code and BoltzTraP2 26.3.1", "known_error": "In our tests on 28 metals, its plasma frequencies missed the measured ones by 13% in the median and were mostly too high, most of all in the magnets Fe and FeSn, at 1.7 and 2.6 times the measured."}, "notes": ["BoltzTraP2 interpolated the bands from 1000 irreducible k-points. The sums over the Fermi surface are at 300 K, without spin–orbit coupling. The plasma frequency is Drude's, unscreened. All electrons are taken to have one mean free path λ, which isn't calculated. Correlations that make electrons heavier are left out.", "These are the figures of the magnetic order that is given, and can change much with that order."], "caution": "The crystal's structure or ground state is in some doubt; see the notes after the results.", "structure": {"cell": {"a": 10.54, "b": 11.092, "c": 11.824}, "sites": [["Sr", "8l", 0, 0.2996, 0.2364], ["Sr", "8m", 0.1857, 0, 0.1665], ["Sr", "8n", 0.275, 0.3186, 0], ["Ga", "4g", 0, 0.1518, 0], ["Ga", "4i", 0, 0, 0.3925], ["Bi", "2b", 0, 0.5, 0.5], ["Bi", "2d", 0.5, 0, 0.5]], "relaxed_in": "r²SCAN", "starting_structure": "a calculated one from the Alexandria database"}, "values": {"plasma_frequency_eV": 1.58, "rms_fermi_velocity_1e5_m_per_s": 2.95, "resistivity_times_mean_free_path_1e-16_ohm_m2": 67.1, "lowest_plasma_frequency_eV": 1.18, "highest_plasma_frequency_eV": 2.16, "resistivity_times_mean_free_path_along_best_axis_1e-16_ohm_m2": 43.1, "resistivity_times_mean_free_path_along_worst_axis_1e-16_ohm_m2": 97.0, "spin_polarisation_of_current_percent": 20}, "ground_state": {"method": "r²SCAN", "program": "dft", "energy_above_hull_meV_per_atom": 62, "magnetic_order": "ferromagnetic", "kind_of_order_is_decided_in_this_method": false}, "notes_on_the_results": {"notes": ["The plasma frequency is 2.16 eV along b, 1.19 along c and 1.18 along a, with a root mean square of 1.58.", "The resistivity times λ is 43.1 × 10⁻¹⁶ Ω m² along b, 89.4 along c and 97.0 along a, with a harmonic mean of 67.1.", "The mean plasma frequency is 1.22 eV for the majority spin and 1.00 eV for the minority spin, which add in squares. In these sums the two spins have 0.20 and 0.22 states per eV and atom, with root-mean-square velocities of 3.30 and 2.59 × 10⁵ m/s. With one relaxation time, the current's spin polarisation is 20%, in favour of the majority spin.", "The remaining notes are on the crystal's structure and ground state.", "The magnetic order is undecided, since the lowest states are too close to rank with confidence. DFT often gives a metal weak moments that the real one lacks, so this one's may not be real."]}, "run_times": {"this_property": ["r²SCAN single point with band energies, 10 runs (18 atoms, 5×5×5 k-mesh, spin-polarised): from 41 s (bands at 58 k-points) to 4.3 min (bands at 365 k-points) on 16 vCPUs, summing to 20 min.", "BoltzTraP2, band interpolation and Boltzmann transport, 5 runs (18 atoms): from 3 s (18 bands, 25 irreducible k-points) to 9 s (19 bands, 1,000 irreducible k-points) on 4 vCPUs (AMD EPYC), summing to 23 s.", "Together these used 5.3 vCPU-hours."]}}